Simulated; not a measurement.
{"formula": "Ca2SnSe3", "space_group": "P-3m1", "property": "electronic permittivity and Born charges", "method": {"name": "HSE06 perturbation theory, with the ions held, on the structure from r²SCAN+rVV10", "program": "dft", "known_error": "In our tests of HSE06 on 19 crystals without moments, the electronic permittivity was typically 2% from the measured one, and at worst 35% too low."}, "notes": ["The indices and the reflectance, at normal incidence, hold well below the gap and above the vibrations, and the polarisability is by Clausius and Mossotti's relation. A single permittivity is a mean over directions, and the single index and the reflectance follow from the mean electronic permittivity. The principal indices are listed lowest first, and the birefringence is their spread.", "Tensors have x along a and y in the plane of a and b, and a Born tensor is that of the atom at its site's listed position, with a row for each direction of the field. An element's sites are numbered in the structure's order.", "The structure's stability wasn't tested in HSE06.", "The values leave out spin–orbit coupling.", "The remaining notes are on the crystal's structure and ground state.", "The gap in r²SCAN+rVV10 is typically 20 to 30% too narrow, by our tests."], "caution": "Some of these results are doubtful; see the notes after them.", "values": {"electronic_permittivity": 7.14, "refractive_index": 2.67, "principal_refractive_indices": [2.576, 2.72, 2.72], "birefringence": 0.144, "reflectance_below_the_gap": 0.207, "electronic_polarisability_Å3_per_formula_unit": 25.4, "electronic_permittivity_tensor": [[7.4, 0, 0], [0, 7.4, 0], [0, 0, 6.63]], "born_charges_e": [{"site": "Ca", "mean": 2.51, "tensor": [[2.33, 0, 0], [0, 2.33, 0], [0, 0, 2.87]]}, {"site": "Sn", "mean": 3.68, "tensor": [[4.29, 0, 0], [0, 4.29, 0], [0, 0, 2.45]]}, {"site": "Se1", "mean": -2.59, "tensor": [[-2.4, 0, 0], [0, -2.4, 0], [0, 0, -2.97]]}, {"site": "Se2", "mean": -3.06, "tensor": [[-3.28, 0, 0], [0, -3.28, 0], [0, 0, -2.61]]}]}, "structure": {"cell": {"a": 4.199, "c": 10.391}, "sites": [["Ca", "2d", "1/3", "2/3", 0.3366], ["Sn", "1a", 0, 0, 0], ["Se", "1b", 0, 0, 0.5], ["Se", "2d", "1/3", "2/3", 0.8265]], "relaxed_in": "r²SCAN+rVV10", "starting_structure": "a calculated one from the Open Quantum Materials Database"}, "ground_state": {"method": "r²SCAN+rVV10", "program": "dft", "energy_above_hull_meV_per_atom": 48, "magnetic_order": "none"}, "notes_on_the_results": {"notes": ["Those differ slightly, which adds to the error of any difference between the runs, and can by itself fail a check.", "The field's k-mesh was a little too coarse. So HSE06's response is corrected by two thirds of the change that r²SCAN shows from that mesh to a converged one, since HSE06's electronic permittivity changed by about that share in our tests. Uncorrected, the mean electronic permittivity is 6.98."]}, "run_times": {"this_property": ["HSE06 single point (6 atoms, 36 k-points): 11 s on 16 vCPUs (Intel Xeon).", "HSE06 DFPT permittivity and Born charges with their ground state (6 atoms, 36 k-points): 4.6 min on 16 vCPUs (Intel Xeon).", "r²SCAN DFPT permittivity and Born charges with their ground state (6 atoms, 36 k-points): 36 s on 4 vCPUs (Intel Xeon).", "r²SCAN DFPT permittivity and Born charges with their ground state (6 atoms, 144 k-points, further k-points of its own for the field's response): 30 s on 16 vCPUs (Intel Xeon).", "Together these used 87 vCPU-minutes."]}}